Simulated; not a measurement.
{"material": "amorphous Sn₄₃In₂₅Ge₂₁Ga₁₁ oxide", "family": "amorphous oxide semiconductors", "design": {"base": "Sn", "second": "Ge", "second_percent": 21, "third": "Ga", "third_percent": 11, "fourth": "In", "fourth_percent": 25}, "nominal_atomic_percent": {"Ga": 3.9, "Ge": 7.45, "In": 8.87, "O": 64.54, "Sn": 15.25}, "method": "One cell of this glass, which learned potentials quenched from the melt and DFT then relaxed. One cell's values scatter about the glass's. Springs kept the hot anions from pairing. So fast a quench leaves more disorder than a real glass has, and the composition may really crystallise or unmix. VASP then calculated the cells in r²SCAN+rVV10 at one k-point, without spin. A cell counts as relaxed if no force is over 0.15 eV/Å. A learned potential proposes how the ions follow a strain or a field, and directions in which it slides are pinned. That can leave one cell's modulus a fifth too high. The moduli are Voigt's averages, an upper bound. Neighbours are counted within 1.32 times the cation's usual distance to its three nearest anions, and their means are over the cations. The mean bond length averages each kind of bond's median. The formation energy is from the elements' crystals and molecules, whose runs had their own cutoff and k-meshes, with no correction. The electrons' responses are plain r²SCAN's. ε∞ is from our DFT code, by perturbation theory on a 3×3×3 mesh, with the cells as VASP had relaxed them. The ions' part of κ is VASP's, with Born charges from a finite field at one k-point. The spectrum is VASP's, of independent electrons on a 3×3×3 mesh, with the empty bands raised by HSE06's shift. Tauc's line is fitted where α is 30,000 to 200,000 per cm, and no gap is given where it ends well below the cells' lowest transitions. The index is at 633 nm, from our DFT code's ε∞, with that spectrum's dispersion.", "check_against_measurements": {"summary": "Against measurements on dense films and bulk glasses of oxides and oxynitrides, this method's mean error, and its root-mean-square error in a change, were: density 1% low and 5% (45 cases); Young's modulus 18% low and 21% (29 cases); index 1% high and 3% (34 cases); dielectric constant κ 3% low and 37% (76 cases); Tauc gap 13% low and 23% (31 cases, and 1 with no value). Over amorphous materials of all sorts, they were 1% high and 2% for 50 bond lengths, and 1% high and 13% for 53 coordination numbers. No formation energy or thermal conductivity was compared. Those cases had ε∞ from VASP's finite field at one k-point, so the index and κ with our DFT code's ε∞ haven't been compared with measurements.", "properties": {"density": {"bar": "met", "least_change_taken_as_resolved": "12%"}, "Young's modulus": {"bar": "missed, with an error in a change of 21% (23% among films), against a bar of 11% and 64% for predicting no change", "least_change_taken_as_resolved": "26%"}, "refractive index": {"bar": "missed, with an error in a change of 4.1% among films, against a bar of 3.5% and 19% for predicting no change", "least_change_taken_as_resolved": "7%"}, "dielectric constant κ": {"bar": "missed, with an error in a change of 37% (45% among films), against a bar of 15% and 90% for predicting no change", "least_change_taken_as_resolved": "57%"}, "mean bond length": {"bar": "missed, with an error in a change of 2.7% among films, against a bar of 2% and 22% for predicting no change", "least_change_taken_as_resolved": "4%"}, "mean coordination number": {"bar": "missed, with an error in a change of 13% (15% among films), against a bar of 10% and 69% for predicting no change", "least_change_taken_as_resolved": "17%"}}}, "atoms_in_the_cell": {"Ga": 4, "Ge": 7, "In": 8, "O": 62, "Sn": 15}, "density_g_per_cm3": 6.27, "youngs_modulus_gpa": 115.667, "mean_coordination": 5.441, "mean_bond_length_angstrom": 2.03, "formation_energy_ev_per_atom": -1.79, "static_dielectric_constant": 15.255, "refractive_index": 2.082, "bulk_modulus_gpa": 125.231, "shear_modulus_gpa": 42.965, "electronic_dielectric_constant": 4.145, "hse06_gap_between_levels_at_gamma_ev": 2.541, "failures": [], "structure_from_the_learned_potential": {"cubic_cell_side_angstrom": 10.599, "positions_angstrom": {"Ga": [[5.22, 3.428, 7.582], [10.188, 1.386, 7.513], [5.392, 0.959, 6.103], [8.9, 1.455, 1.349]], "Ge": [[4.49, 6.107, 6.356], [2.368, 7.287, 2.518], [0.42, 3.867, 1.468], [7.712, 8.438, 0.335], [9.414, 4.518, 5.601], [1.112, 1.417, 4.773], [9.916, 9.081, 9.085]], "In": [[6.007, 3.827, 4.052], [6.559, 5.803, 9.389], [3.326, 1.782, 2.522], [4.267, 9.961, 0.371], [10.31, 9.35, 2.63], [8.178, 4.833, 1.552], [0.79, 7.237, 5.306], [5.307, 8.518, 7.948]], "O": [[9.615, 8.017, 4.252], [10.369, 0.583, 3.95], [9.476, 3.121, 1.962], [10.254, 5.438, 1.271], [10.398, 0.437, 1.079], [0.983, 7.98, 1.55], [6.105, 9.117, 0.974], [4.644, 7.821, 5.902], [6.867, 7.833, 9.372], [7.44, 7.392, 6.067], [4.042, 3.344, 3.696], [2.922, 5.656, 5.744], [7.801, 1.159, 2.767], [6.364, 1.963, 7.461], [1.042, 8.478, 9.34], [2.51, 0.585, 4.089], [1.259, 6.06, 3.46], [0.233, 5.633, 8.932], [3.751, 8.267, 1.735], [0.471, 3.027, 7.781], [8.939, 2.136, 8.669], [8.471, 4.517, 7.081], [2.564, 0.429, 1.042], [2.499, 1.138, 8.821], [8.944, 0.507, 6.515], [3.946, 10.272, 6.854], [9.714, 8.537, 7.434], [5.559, 4.696, 6.147], [7.402, 6.826, 1.33], [5.083, 10.457, 4.52], [4.877, 6.396, 8.077], [9.722, 2.803, 5.19], [7.602, 1.774, 0.127], [5.596, 3.844, 9.412], [5.417, 0.829, 9.798], [0.236, 5.408, 5.957], [5.168, 0.853, 1.935], [5.043, 5.944, 0.294], [2.206, 5.69, 0.495], [0.73, 3.082, 10.502], [3.329, 4.052, 8.281], [8.375, 9.939, 9.662], [0.222, 0.108, 8.831], [6.244, 5.787, 3.487], [3.716, 8.973, 9.219], [1.618, 3.313, 2.603], [2.105, 8.445, 3.91], [9.409, 7.849, 10.341], [8.382, 9.321, 1.827], [8.204, 4.735, 10.017], [3.668, 6.069, 2.906], [4.114, 2.35, 6.458], [7.773, 10.018, 4.577], [6.652, 10.014, 7.372], [8.562, 5.112, 4.149], [1.195, 0.895, 6.488], [6.621, 2.084, 4.949], [1.742, 3.049, 5.227], [6.231, 8.213, 3.422], [3.819, 3.017, 0.702], [1.899, 8.704, 6.416], [6.501, 3.652, 1.914]], "Sn": [[5.346, 6.964, 2.022], [7.274, 0.894, 8.871], [2.537, 4.609, 4.041], [6.535, 10.125, 2.885], [8.211, 9.183, 6.343], [8.474, 1.336, 4.675], [9.594, 4.131, 8.704], [1.204, 1.141, 10.41], [2.259, 9.769, 8.075], [5.74, 2.384, 0.537], [2.33, 2.626, 7.256], [7.734, 7.006, 4.161], [3.652, 4.678, 10.179], [0.581, 6.743, 10.502], [3.445, 9.385, 5.089]]}}, "structure_relaxed_by_dft": {"cubic_cell_side_angstrom": 10.585, "positions_angstrom": {"Ga": [[5.217, 3.427, 7.57], [10.175, 1.385, 7.505], [5.387, 0.955, 6.097], [8.889, 1.451, 1.344]], "Ge": [[4.49, 6.101, 6.345], [2.363, 7.276, 2.512], [0.417, 3.869, 1.472], [7.702, 8.432, 0.328], [9.402, 4.512, 5.6], [1.111, 1.415, 4.767], [9.906, 9.064, 9.069]], "In": [[6.004, 3.814, 4.043], [6.556, 5.795, 9.373], [3.328, 1.78, 2.525], [4.262, 9.941, 0.37], [10.295, 9.336, 2.631], [8.161, 4.828, 1.56], [0.792, 7.229, 5.323], [5.304, 8.509, 7.942]], "O": [[9.598, 8.003, 4.261], [10.354, 0.58, 3.943], [9.461, 3.119, 1.97], [10.238, 5.442, 1.265], [10.388, 0.428, 1.072], [0.977, 7.976, 1.548], [6.099, 9.111, 0.968], [4.642, 7.816, 5.884], [6.862, 7.822, 9.35], [7.418, 7.363, 6.069], [4.04, 3.343, 3.696], [2.914, 5.644, 5.748], [7.789, 1.16, 2.769], [6.37, 1.966, 7.45], [1.05, 8.462, 9.319], [2.512, 0.579, 4.087], [1.249, 6.052, 3.464], [0.237, 5.63, 8.921], [3.748, 8.253, 1.732], [0.471, 3.034, 7.765], [8.927, 2.136, 8.667], [8.452, 4.523, 7.083], [2.564, 0.429, 1.042], [2.502, 1.152, 8.811], [8.931, 0.498, 6.506], [3.948, 10.265, 6.843], [9.705, 8.513, 7.414], [5.56, 4.687, 6.132], [7.384, 6.812, 1.319], [5.085, 10.443, 4.499], [4.867, 6.388, 8.071], [9.709, 2.794, 5.188], [7.583, 1.766, 0.128], [5.594, 3.835, 9.408], [5.401, 0.821, 9.772], [0.247, 5.393, 5.949], [5.161, 0.859, 1.927], [5.035, 5.945, 0.291], [2.204, 5.694, 0.5], [0.72, 3.08, 10.487], [3.314, 4.065, 8.277], [8.362, 9.925, 9.637], [0.226, 0.107, 8.826], [6.226, 5.779, 3.499], [3.707, 8.962, 9.203], [1.618, 3.309, 2.604], [2.102, 8.434, 3.904], [9.396, 7.839, 10.328], [8.373, 9.305, 1.83], [8.196, 4.729, 10.014], [3.668, 6.058, 2.916], [4.105, 2.348, 6.446], [7.765, 9.993, 4.565], [6.646, 9.998, 7.353], [8.562, 5.107, 4.136], [1.199, 0.886, 6.482], [6.616, 2.077, 4.946], [1.738, 3.05, 5.221], [6.219, 8.202, 3.42], [3.798, 3.015, 0.698], [1.903, 8.693, 6.41], [6.479, 3.65, 1.907]], "Sn": [[5.338, 6.946, 2.025], [7.263, 0.895, 8.859], [2.533, 4.605, 4.039], [6.527, 10.113, 2.875], [8.198, 9.159, 6.329], [8.463, 1.327, 4.672], [9.584, 4.128, 8.7], [1.207, 1.143, 10.399], [2.259, 9.773, 8.056], [5.723, 2.378, 0.529], [2.328, 2.636, 7.246], [7.725, 6.996, 4.159], [3.644, 4.68, 10.17], [0.582, 6.747, 10.486], [3.448, 9.375, 5.075]]}}, "run_times": ["r²SCAN response to a field in our DFT code, 4 runs (96 to 101 atoms): 27 to 37 s each on one H100."]}